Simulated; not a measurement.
{"formula": "Li2CrTc3O8", "space_group": "R3m", "property": "band gap and magnetic moments under pressure", "method": {"name": "r²SCAN+U (U = 1 eV on Cr), from cells of slightly less and more volume with the shape and atoms relaxed, at 0 K", "program": "dft", "known_error": "In our tests of r²SCAN on nine mostly stiff crystals without moments, the gap's dE/d ln V was on average 1.0 eV from the measured one and its dE/dP 7 meV per GPa, though a soft crystal's error per GPa can be many times that, and those tests say nothing of a magnet's slopes."}, "notes": ["The remaining notes are on the crystal's structure and ground state.", "r²SCAN+U can choose the wrong magnetic order, or give one to a crystal that really has none."], "caution": "Some of these results are doubtful; see the notes after them.", "structure": {"cell": {"a": 5.671, "c": 15.478}, "sites": [["Li", "3a", 0, 0, 0], ["Li", "3a", 0, 0, 0.2522], ["Cr", "3a", 0, 0, 0.6112], ["Tc", "9b", 0.1865, 0.8135, 0.4545], ["O", "3a", 0, 0, 0.3908], ["O", "3a", 0, 0, 0.8772], ["O", "9b", 0.1513, 0.8487, 0.6978], ["O", "9b", 0.178, 0.822, 0.1964]], "relaxed_in": "r²SCAN+U (U = 1 eV on Cr)", "starting_structure": "a guess, made by putting other elements into another crystal's structure, and relaxing or resizing it with learned potentials"}, "values": {"gap_slope_with_pressure_meV_per_GPa": -3.9, "gap_slope_with_log_volume_eV": 0.64, "least_direct_gap_slope_with_log_volume_eV": 0.39, "log_moment_slope_with_log_volume": 0.1, "hydrostatic_bulk_modulus_GPa": 165}, "ground_state": {"method": "r²SCAN+U", "program": "dft", "energy_above_hull_meV_per_atom": 0, "band_gap_eV": 0.13, "magnetic_order": "ferromagnetic"}, "notes_on_the_results": {"notes": ["With 1% less and more volume (steps of 0.01 in ln V), and the shape and atoms relaxed, in the same magnetic order, the pressure changes by +1.68 and −1.61 GPa, which is a bulk modulus of 165 GPa. Each 1% of volume changes a by 0.31% and c by 0.38%.", "The r²SCAN+U gap changes by −6 meV when squeezed and by +6 meV when stretched, so dE/d ln V is 0.64 eV and dE/dP is −3.9 meV per GPa.", "The least direct gap changes by −4 meV when squeezed and by +4 meV when stretched, so its dE/d ln V is 0.39 eV and its dE/dP is −2.4 meV per GPa.", "The integral of the spin density's size, which is 0.37 μB per atom, changes by −0.09% when squeezed and by +0.10% when stretched, so d ln m/d ln V is 0.10. The net moment doesn't change.", "A slope of under 1 eV in the volume is within the method's error, so even its sign is unsure.", "The remaining notes are on the crystal's structure and ground state.", "The crystal's relaxation began in space group Cm with 14 atoms in the primitive cell, and ended within 0.03 Å of the higher symmetry of space group R3m.", "The crystal has moments on Tc, which has no U, and in our tests on such compounds so narrow a gap in r²SCAN+U was typically a seventh of HSE06's."]}, "run_times": {"this_property": ["r²SCAN+U relaxation in a fixed cell, 5 runs (14 atoms, 320 k-points, spin-polarised): from 23 s (1 step) to 47 s (6 steps) on 16 vCPUs (Intel Xeon), summing to 2.9 min.", "r²SCAN+U single point with band energies, 3 runs (14 atoms, 320 k-points, bands at 98 k-points, spin-polarised): 24 to 38 s each on 16 vCPUs (Intel Xeon), summing to 96 s.", "Together these used 73 vCPU-minutes."]}}